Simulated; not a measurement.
{"property": "binding of a point defect to a dislocation", "host": "SiC", "host_structure": "4H", "dislocation": "basal 90° Shockley partial", "burgers_vector": "1/3⟨1-100⟩, 1.78 Å long", "line": "⟨11-20⟩", "glide_plane": "(0001)", "core": "C core", "form": "glide set, with the single-period reconstruction, which in r²SCAN lies 0.08 eV/Å above the lowest form found", "defect": "W in place of Si", "series": ["Substitutes for Si, and its vacancy, at the basal 90° Shockley partial (C core; single period) in 4H-SiC, by defect", "W in place of Si at the dislocations of 4H-SiC, by dislocation"], "definition": "The defect's energy in the perfect crystal less that at its best place found at the core, each over the same cell without it, so that a positive value means attraction. The defect is defined by the atoms added and removed, and may take any shape. The main value has the Fermi level at the middle of each method's own gap, and on each side the charge that HSE06 makes stable there, among those found. The cores' own bands keep their filling.", "cell": "A periodic cell of 896 atoms, 12.3 Å long along the line, has two straight dislocations of opposite sign, joined by a ribbon of single Shockley stacking fault. Each lies 19 Å from the nearest other, and the cell was strained to cancel its mean stress, except along the line. The two cores are chemically unlike. One dislocation takes the defect.", "method": "Plane-wave PAW DFT in our DFT code, at 0 K, with no vibrations or spin–orbit coupling. Every run has a cutoff of 330 eV (the middle of its fade, and below the program's default for many elements) and Gaussian smearing of 0.01 eV. r²SCAN relaxed the structures, at its own lattice. The values in HSE06 and a dielectric-dependent r²SCAN hybrid (15.1% exact exchange, which is 1/ε∞ in r²SCAN) are single points on those. Each supercell's energy follows our DFT code's search for lower electronic states, magnetic ones included. The reference is a perfect supercell of 896 atoms with the same length along the line. Forces are under 0.02 eV/Å, at the k-point (¼, ¼, ¼). Charged cells have Kumagai and Oba's correction, with r²SCAN's static permittivity (a mean of 10.0), and the two cells are aligned by the potential at the atoms farthest from the cores. A charge counts only where our own test finds its carriers bound to the defect, and not spread through the cell or along a core. A carrier that only a hybrid's own relaxation would trap is missed.", "search": "At the core the learned potential PET-MAD made 56 relaxations, from unlike sites and from random leaps. At each charge of the main search another learned potential relaxed 34 starts. DFT relaxed 19 structures: the lowest of those and some sites picked for their strain or bonding, and at other charges its own lowest and some with a bond opened. The perfect crystal was searched likewise, with 12 in DFT.", "known_errors": "This kind of calculation missed its small check against measurements. In Si, r²SCAN binds neutral O 44% and neutral B 90% more strongly than measured, and neutral Au 53% more weakly, though measurements average over sites. A weaker check of sites, mostly against images of nitride alloys, passed with 9 of 10: in eight cases in GaN, AlN and diamond (four from one experiment) r²SCAN puts the solute on the observed side of the core, as its size alone would, and in GaN it picks the dislocation that gathers more Al, but not the one that gathers more Mg. Binding energies in other hosts, and the charge levels, are unchecked. In 15 repeats, a cell with 1.8 times the atoms changed r²SCAN's binding by 0.025 eV (3%) on average, and by up to 0.08 eV (20%) for a charged dopant in GaAs. In 5, a longer line changed it by 0.016 eV (1%) on average. In 29 random cases, two searches from different seeds, one twice as wide and neither with exchanges of atoms, gave main values within 0.05 eV in 25. For a vacancy and an interstitial in SiC they differed by 0.6 and 0.7 eV (19 and 66%). In 6 cases the energy at some charge differed by over 0.1 eV, so the other charges and the levels are less sure. On 67 bindings in 14 semiconductors, r²SCAN in VASP differed by 0.024 eV (2%) on average, and at most by 0.18 eV (43%), for Cu in InP. That leaves out five in which VASP ended in another spin state, and those in which it gave no value. In 58 tests of r²SCAN, PBEsol and RPBE on small cells, these settings gave forces within 0.5% of those at 600 eV with the default cores.", "doubts": ["Some of these results are doubtful; see the notes after them."], "charge": {"at_the_core": 0, "in_the_perfect_crystal": 1}, "binding_energy_eV": {"r²SCAN": 2.74, "HSE06": 2.46, "dielectric-dependent r²SCAN hybrid": 2.64}, "by_charge": {"+2": {"r²SCAN at the core": "4 C at 1.91–2.09 Å, 0.0 μB", "r²SCAN in the perfect crystal": "4 C at 1.96 Å, 0.0 μB", "binding_eV": {"r²SCAN": 1.44, "HSE06": 1.47}}, "+1": {"r²SCAN at the core": "4 C at 1.87–2.24 Å, 1.0 μB", "r²SCAN in the perfect crystal": "4 C at 1.98–2.01 Å, 1.0 μB", "binding_eV": {"r²SCAN": 1.91, "HSE06": 1.67}}, "0": {"r²SCAN at the core": "4 C at 1.83–2.25 Å, 0.0 μB", "r²SCAN in the perfect crystal": "4 C at 2.03–2.07 Å, 2.0 μB", "binding_eV": {"r²SCAN": 2.78, "HSE06": 2.59}}, "−1": {"r²SCAN at the core": "4 C at 1.83–2.25 Å, 1.0 μB", "r²SCAN in the perfect crystal": "4 C at 2.03–2.10 Å, 3.0 μB, and metastable, as freeing carriers to a band gains 0.13 eV"}, "−2": {"r²SCAN at the core": "4 C at 1.85–2.27 Å, 0.0 μB, but not stable while the clean core is neutral, so the core itself may hold these carriers", "r²SCAN in the perfect crystal": "4 C at 2.05–2.26 Å, 0.0 μB, and metastable, as freeing carriers to a band gains 0.75 eV"}}, "charge_levels": {"about": "Transitions between the charges that count, in eV above the perfect crystal's valence edge, so with no shallow, hydrogen-like ones. HSE06 has only the charges that r²SCAN makes stable, or nearly so, in or near its gap, at the core or in the crystal. The core's are given only within the window in which the clean core stays neutral, as judged by the clean array's bands and by opening a bond to trap two carriers.", "r²SCAN": {"crystal's_gap": 2.61, "in_the_perfect_crystal": {"+2/+1": 0.76, "+1/0": 1.34}, "window": [0.51, 2.07], "at_the_core": {"0/−1": 1.86}, "binding_eV_with_the_Fermi_level_at_the_window's_ends": [1.69, 2.99]}, "HSE06": {"crystal's_gap": 3.14, "in_the_perfect_crystal": {"+2/+1": 1.03, "+1/0": 1.69, "0/−1": 3.13}, "window": [0.51, 2.61], "at_the_core": {"+2/0": 0.8, "0/−1": 2.23}, "binding_eV_with_the_Fermi_level_at_the_window's_ends": [1.47, 2.97]}}, "structures_in_r²SCAN": {"about": "Of the main states. Atoms are given in Å from the guest, with z along the line, and at the core y normal to (0001). The crystal's nearest neighbours are 1.89 Å apart. A Löwdin charge depends on its basis, and suits only a comparison of the two places.", "clean_core": {"period_ang": 3.08, "in_6.16_ang_of_line": {"rings_of_3_4_5_or_7_atoms": {"5": 2, "7": 6}, "atoms_without_their_four_usual_neighbours": {"C bonded to 1 C and 3 Si": 4}}, "shortest_and_longest_bonds_ang": {"Si–C": [1.82, 1.99], "C–C": [1.72, 1.72]}, "least_and_greatest_bond_angle_deg": [96, 134]}, "at_the_core": {"ang_from_the_core's_middle": 1.4, "side": "away from the extra half-plane (stretched)", "clean_site's_Voronoi_volume_percent_over_the_crystal's": 2.1, "clean_site's_neighbours": {"C": 4}, "electron's_potential_energy_at_the_clean_site_over_the_far_atoms'_eV": -0.12, "nearest_atoms": "4 C at 1.83–2.25 Å", "ang_off_its_site": 0.45, "host_atoms_that_moved_over_0.3_bonds": 1, "Lowdin_charge_e": 1.16, "moment_added_to_the_cell_muB": 0.0, "atoms": ["W 0.00 0.00 0.00", "C -0.11 -0.82 1.64", "C -0.16 1.99 0.12", "C 0.56 -0.81 -1.93", "C 2.12 -0.70 0.28", "C -2.28 -0.60 -0.01", "Si 0.01 -2.60 -1.50", "Si 1.73 2.54 0.20", "Si -0.08 -2.65 1.68", "Si -1.12 2.55 -1.47", "Si -0.65 0.05 3.11", "Si 2.96 -0.01 -1.19", "Si -0.38 0.00 -3.24", "Si -1.13 2.59 1.66", "C -0.88 -3.18 0.08", "Si 2.72 -0.02 1.90"]}, "in_the_perfect_crystal": {"nearest_atoms": "4 C at 1.98–2.01 Å", "ang_off_its_site": 0.08, "host_atoms_that_moved_over_0.3_bonds": 0, "Lowdin_charge_e": 1.18, "moment_added_to_the_cell_muB": 1.0, "guest's_Hirshfeld_moment_muB": 0.67, "charge_correction_eV": 0.08, "atoms": ["W 0.00 0.00 0.00", "C -1.90 -0.56 -0.02", "C 0.99 -0.59 1.62", "C 0.98 -0.61 -1.64", "C -0.01 2.01 0.00", "C 0.02 -3.04 -0.01", "Si -1.79 -2.48 -0.01", "Si 0.93 -2.48 1.56", "Si 0.93 -2.49 -1.58", "Si 0.01 0.08 3.11", "Si -2.70 0.09 1.57", "Si 0.01 0.08 -3.12", "Si -2.71 0.09 -1.59", "Si 2.74 0.08 -1.56", "Si 2.75 0.08 1.55", "Si 1.81 2.60 -0.01", "Si -0.89 2.61 -1.57", "Si -0.90 2.62 1.56"]}}, "notes_on_the_results": {"doubts": ["With the guest replaced by Si again, the dislocation relaxed up to 0.37 eV below the clean cell in r²SCAN. In every method such a fall is taken off the binding of each state whose core has changed in that way, which the main one's hasn't. A state that is only about halfway there is unsure by the whole fall, and a level includes any difference between its two charges' falls."]}, "run_times": ["r²SCAN relaxation of the host alone in the dipole's cell, with a search for lower electronic states, in our DFT code (896 atoms): 529 s on 32 vCPUs (AMD EPYC).", "a search of a defect's sites and shapes, with the learned potential PET-MAD, 2 runs (896 atoms): 266 to 409 s each on 16 vCPUs (AMD EPYC, Intel Xeon).", "r²SCAN relaxation of the defect in the dipole's cell, with a search for lower electronic states, in our DFT code, 19 runs (896 atoms): 62 to 203 s each on one H100.", "relaxations with a learned potential, and not DFT, 10 runs (896 atoms): 7 to 15 s each on one shared H100.", "r²SCAN relaxation of the host after the guest has left, in the dipole's cell, with a search for lower electronic states, in our DFT code, 4 runs (896 atoms): 34 to 39 s each on one H100.", "HSE06 single point of the defect in the dipole's cell, with a search for lower electronic states, in our DFT code, 5 runs (896 atoms): 73 to 264 s each on one H100.", "HSE06 single point of the host alone in the dipole's cell, with a search for lower electronic states, in our DFT code (896 atoms): 61 s on one H200.", "HSE06 single point of the host after the guest has left, in the dipole's cell, with a search for lower electronic states, in our DFT code (896 atoms): 60 s on one H100.", "r²SCAN relaxation of carriers that the clean core traps, in the dipole's cell, with a search for lower electronic states, in our DFT code, 2 runs (896 atoms): 3,020 to 3,118 s each on 32 vCPUs (AMD EPYC).", "dielectric-dependent r²SCAN hybrid single point of the defect in the dipole's cell, with a search for lower electronic states, in our DFT code (896 atoms): 156 s on one H100.", "dielectric-dependent r²SCAN hybrid single point of the host alone in the dipole's cell, with a search for lower electronic states, in our DFT code (896 atoms): 83 s on one H100.", "r²SCAN relaxation of the host alone in the perfect supercell, with a search for lower electronic states, in our DFT code (896 atoms): 455 s on 32 vCPUs (AMD EPYC).", "r²SCAN relaxation of the defect in the perfect supercell, with a search for lower electronic states, in our DFT code, 12 runs (896 atoms): 42 to 209 s each on one H100.", "HSE06 single point of the defect in the perfect supercell, with a search for lower electronic states, in our DFT code, 4 runs (896 atoms): 70 to 134 s each on one H100.", "HSE06 single point of the host alone in the perfect supercell, with a search for lower electronic states, in our DFT code (896 atoms): 61 s on one H200.", "dielectric-dependent r²SCAN hybrid single point of the defect in the perfect supercell, with a search for lower electronic states, in our DFT code (896 atoms): 206 s on one H100.", "dielectric-dependent r²SCAN hybrid single point of the host alone in the perfect supercell, with a search for lower electronic states, in our DFT code (896 atoms): 88 s on one H100."]}